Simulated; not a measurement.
{"film": "amorphous In–Ti oxide (In:Ti = 5:1)", "defect": "one added H", "series": "Added H atoms in amorphous In–Ti oxide (In:Ti = 5:1), from site to site", "method": "Plane-wave PAW DFT in our DFT code, at the one k-point (¼, ¼, ¼) and at the film's own fixed lattice. r²SCAN found the structures, with the middle of a smooth cutoff at 330 eV in the searches and then at 540 eV. HSE06, DD-PBE0 and HISS are single points at those structures, at 510 eV. DD-PBE0 has 1/ε∞ = 0.24 of exact exchange, by the film's calculated ε∞, and HISS is a double range-separated hybrid. An even number of electrons was relaxed without spin, and then tested for a lower magnetic state in r²SCAN, but in the hybrids' single points only at saddles with a narrow gap, and where Ti has about a fifth or more of r²SCAN's highest filled level. \"HSE06, relaxed\" is no single point, but has each structure converged again in HSE06. At each charge DFT relaxed starting structures about the site, and for a full shell that stayed there a learned potential proposed more. The lowest form at the site was taken, which needn't be the lowest in the cell. Where hops were searched, it then settled, step by step, into any lower minimum that it reaches with its electrons kept, either over less than 0.2 eV or, if that minimum is no hop away, by a way no higher than its lowest hop. Values are for the settled form unless they say otherwise. No search was made for single electrons on one or two Ti ions, which r²SCAN may not hold. H was searched throughout one sphere, of radius 3.5 Å about an O, so its forms lie at different places. At +1 it's a hydroxyl. At −1 it was searched as H⁻ on metal, and separately as a hydroxyl beside two electrons that metals trap within 4.2 Å of the H, and a level takes the lower of those in each method unless it says otherwise. That second search mostly began by drawing two metals together as the O between them made way, or by making room for a lone pair on any Sn, Sb or Ge. It had no learned potential, hops or settling, so how fast its form arises is unknown, and charge 0 wasn't started from it. A hop moves an O or H by over 1.5 Å to another site, or changes what an H is bonded to. It keeps any trapped electrons at every minimum and saddle on its way, and in r²SCAN has a barrier back of at least 0.15 eV. Its barrier is r²SCAN's highest saddle over the start, with no zero-point energy or correction for images. Where it has several, those within 0.1 eV of that one were tested too, and some lower ones, as where its prefactor is large. Its rate adds the waiting time over any of them that lengthens the wait by a quarter or more in some method. An untested one may still be the slowest. A rate is along that one way, and counts no time in any minimum but the start. A hop's end may fall further. A single hop may be undone, so these aren't the activation energies of diffusion. Climbing-image nudged elastic bands (NEBs) ran towards the likeliest neighbouring minima. A saddle was sought at each hump, and any that converged was relaxed down both sides, until saddles, or NEBs with no hump, joined the two ends, or a few rounds had run. The lowest hops found are given, with each sort of end in turn. Rates are from harmonic transition-state theory with quantum modes and no thermal expansion, times Skodje and Truhlar's tunnelling factor for a parabolic barrier. A prefactor is one saddle's rate divided by exp(−barrier/kT), so it includes the zero-point energy, which the barrier leaves out. Every method's rate has r²SCAN's prefactor, in which any other mode within 15 cm⁻¹ of zero counts as 15. The modes are the whole cell's, at the lower cutoff. Structures and charges are r²SCAN's. A metal counts as bonded to O and to H within 2.65 and 2.45 Å for In and 2.55 and 2.3 Å for Ti. A bond to O is broken or made if it passes that by 0.15 Å on both sides. Coordinates are in Å from the O, the vacant site, the H or the middle of two H.", "film's_making": "The film is modelled by 6 cubic and periodic cells of 155 atoms, with no surface and no hydrogen of their own. They're fully oxidised (In at +3, Ti at +4), so no cation dopes them, and they have no carriers. A learned potential cooled each from a melt, at 30 K/ps from 1,900 to 700 K, at no pressure. Its cations began mixed at random, and cells so small can't show whether they would separate. 1 more of this film's cells was dropped for beginning to crystallise. r²SCAN relaxed the cells to zero pressure, though a cube keeps a shear stress, mostly of 1 to 2 GPa, and aged them: it put a vacancy (neutral, and +2) or a proton at each O, or a hydride beside each metal atom, relaxed, undid that and relaxed again, and kept forms that were over 0.04 eV lower with no O–O or metal–metal bond. A wider search can still find lower ones. A sputtered or ALD film isn't made so, and its structure may differ.", "known_errors": "A random sample of defects was repeated, across some tens of amorphous oxides of In or Sn with various other cations. At the same structures, 55 r²SCAN barriers differed in VASP by 0.04 eV (root mean square; 5% of their mean). Against the RPA at the same structures, 227 barriers differed by 14% of their mean in r²SCAN, 8% in HSE06, 7% in DD-PBE0 and 18% in HISS (root mean squares). On average r²SCAN's were 7% lower, and HISS's 7% higher. The following tests are of the same methods in amorphous In–Ga–Zn oxides, and not in this film. At 34 sites r²SCAN's search was repeated with twice the effort and another seed. Of their 50 lowest barriers, 37 stayed within 0.05 eV. The rest moved by a median of 24%, and three several-fold, mostly as the defect began in another form. At the full cutoff and with opposite finite differences, 12 hops' r²SCAN prefactors moved by 0.08 of a decade (root mean square; 20%), but the harmonic approximation itself wasn't tested. Converged again in cells eight times as large, in r²SCAN at the lower cutoff, 61 barriers moved by 0.10 eV (root mean square; 12% of their mean), and most where the defect rearranges the film widely. Nine more had saddles whose filled level lay over r²SCAN's conduction edge or within 0.3 eV of it, and at least four of those ionised. Even with their electrons kept at the defect, the nine fell by 25% on average (17% in HSE06 at those structures), and two by over 75%. ", "lab_check": "Nothing that this method gives for defects in this film has been checked against measurements. Against six measured amorphous oxides with Sn or Mg, HSE06's gaps were on average 31% too narrow, and HISS's and DD-PBE0's 12 and 15% off (root mean squares). What follows is of the same method in oxides of In, Ga and Zn alone. We found no measurement of single hops in a film, or of H⁻'s, so only H⁺'s long-range diffusion was tested. For H⁺ in crystalline In₂O₃, HSE06's diffusivity at 450 °C was 6 times the measured one, within our bar of 30 times, but its activation energy was 44% (0.21 eV) too high, which misses our bar of 25%. In amorphous InGaZnO₄, HSE06's diffusivity (a geometric mean of eight cells) was off from four measured ones by a factor of 12 (from the logarithms' root mean square), within the bar of 30, being about 12 times too low at 100 °C and 19 times too high at 400. Its activation energy was 54% (0.44 eV) over the slope through those four, which misses the bar of 25%, and the other methods' were 46 to 68% over. The search was widened after the first comparison, in which HSE06 had a factor of 14 and 61%. The four are from one study, by way of a later paper's figure, of films rich in H whose ratio we took to be 1:1:1, and don't lie on one line: deuterium's slope up to 200 °C is 0.89 eV, and H's from 300 °C is 1.29. In crystalline ZnO, where we set no bar as measured slopes disagree, HSE06's diffusivity at 300 °C was about 85 times two measured ones, which traps may lower. Models of films' anneals and transistors' drift that were built on like calculations have missed their tests against measurements.", "cell": {"atoms": "In50 Ti10 O95", "side_Å": 12.64, "film's_density_g/cm³": 6.37}, "site": "cell 1, site 86, an O that was chosen at random, apart from its cell's others", "charges": [{"charge": "+1", "start": {"hydrogen_is": "a hydroxyl", "hydrogen": [{"nearest_O_Å": 1.0, "next_O_Å": 1.69, "between_those_O_Å": 2.68, "nearest_O's_metals": "In at 2.21 Å (6 O), In at 2.24 Å (5 O), In at 2.24 Å (6 O)", "Bader_charge_e": 0.62}]}, "search": "31 relaxations at neighbouring places, 39 NEBs and 56 saddles", "hops": [{"hop": "the proton moves to another O", "saddles_on_the_way": 1, "H_moves_Å": [1.62], "film's_change": {"furthest_move": "O by 0.48 Å", "bonds_broken": "2 In–O", "bonds_made": "2 In–O"}, "saddle": {"its_unstable_mode_moves_most": "H", "hydrogen": [{"nearest_O_Å": 1.246, "next_O_Å": 1.25, "between_those_O_Å": 2.48, "nearest_O's_metals": "In at 2.18 Å (5 O), In at 2.21 Å (6 O), In at 2.26 Å (6 O)", "Bader_charge_e": 0.61}], "atoms_within_3.5_Å_of_the_moving_H_xyz": "H 0.00 0.00 0.00; O -1.17 -0.05 -0.43; O 1.11 0.36 0.47; O 0.45 -2.23 0.30; In -1.05 2.04 0.28; Ti 2.03 -1.39 0.83; O 1.50 -0.41 -2.12; In -2.29 -0.92 1.22; O -1.52 0.88 2.13; In 1.88 1.55 -1.30; In 0.55 -2.28 -1.84; O 0.34 2.97 -1.05; In -2.18 -0.17 -2.45; In 1.87 1.92 2.04; O 0.01 2.92 1.84", "imaginary_wavenumber_cm⁻¹": 1227}, "end": {"hydrogen_is": "a hydroxyl", "hydrogen": [{"nearest_O_Å": 0.979, "next_O_Å": 2.02, "between_those_O_Å": 2.94, "nearest_O's_metals": "Ti at 2.12 Å (5 O), In at 2.26 Å (6 O), In at 2.31 Å (6 O)", "Bader_charge_e": 0.6}]}, "end_over_the_start_eV": {"r²SCAN": 0.41, "HSE06": 0.41, "DD-PBE0": 0.41, "HISS": 0.42, "HSE06, relaxed": 0.42}, "barrier_eV": {"r²SCAN": 0.77, "HSE06": 0.84, "DD-PBE0": 0.84, "HISS": 0.95, "HSE06, relaxed": 0.84}, "barrier's_range_across_methods": {"eV": 0.18, "percent_of_their_mean": 22}, "zero-point_change_eV": -0.13, "rates": {"100 °C": {"prefactor_THz": 330.0, "log10_of_the_rate_per_second": {"r²SCAN": 4.1, "HSE06": 3.2, "DD-PBE0": 3.2, "HISS": 1.6, "HSE06, relaxed": 3.1}, "range_in_decades": 2.5, "H's_rate_over_D's": 6.1}, "250 °C": {"prefactor_THz": 69.0, "log10_of_the_rate_per_second": {"r²SCAN": 6.4, "HSE06": 5.8, "DD-PBE0": 5.8, "HISS": 4.7, "HSE06, relaxed": 5.7}, "range_in_decades": 1.8, "H's_rate_over_D's": 3.3}, "400 °C": {"prefactor_THz": 34.0, "log10_of_the_rate_per_second": {"r²SCAN": 7.8, "HSE06": 7.3, "DD-PBE0": 7.3, "HISS": 6.4, "HSE06, relaxed": 7.2}, "range_in_decades": 1.4, "H's_rate_over_D's": 2.5}}}, {"hop": "the proton moves to another O", "saddles_on_the_way": 1, "H_moves_Å": [1.86], "film's_change": {"furthest_move": "O by 0.33 Å", "bonds_broken": "1 In–O"}, "saddle": {"its_unstable_mode_moves_most": "H", "hydrogen": [{"nearest_O_Å": 1.238, "next_O_Å": 1.26, "between_those_O_Å": 2.43, "nearest_O's_metals": "In at 2.12 Å (6 O), In at 2.25 Å (6 O), In at 2.31 Å (6 O)", "Bader_charge_e": 0.59}], "atoms_within_3.5_Å_of_the_moving_H_xyz": "H 0.00 0.00 0.00; O 0.05 1.23 -0.14; O -0.45 -1.07 0.49; In -0.82 0.67 1.85; O 2.29 -0.49 0.56; O 0.49 -0.83 -2.33; In -0.51 1.46 -2.18; In -1.22 -1.89 -1.61; In 2.36 -0.68 -1.57; In 1.13 -1.93 1.90; O -2.11 -0.01 -2.25; O 0.32 -0.21 3.37; In 0.88 3.23 0.64; O 0.25 2.38 2.51", "imaginary_wavenumber_cm⁻¹": 1264}, "end": {"hydrogen_is": "a hydroxyl", "hydrogen": [{"nearest_O_Å": 0.974, "next_O_Å": 2.21, "between_those_O_Å": 2.8, "nearest_O's_metals": "In at 2.23 Å (5 O), In at 2.28 Å (6 O)", "Bader_charge_e": 0.58}]}, "end_over_the_start_eV": {"r²SCAN": 0.42, "HSE06": 0.34, "DD-PBE0": 0.35, "HISS": 0.28, "HSE06, relaxed": 0.34}, "barrier_eV": {"r²SCAN": 0.94, "HSE06": 0.94, "DD-PBE0": 0.95, "HISS": 1.01, "HSE06, relaxed": 0.94}, "barrier's_range_across_methods": {"eV": 0.07, "percent_of_their_mean": 7}, "zero-point_change_eV": -0.11, "rates": {"100 °C": {"prefactor_THz": 500.0, "log10_of_the_rate_per_second": {"r²SCAN": 2.0, "HSE06": 1.9, "DD-PBE0": 1.9, "HISS": 1.1, "HSE06, relaxed": 2.0}, "range_in_decades": 1.0, "H's_rate_over_D's": 6.8}, "250 °C": {"prefactor_THz": 100.0, "log10_of_the_rate_per_second": {"r²SCAN": 5.0, "HSE06": 4.9, "DD-PBE0": 4.9, "HISS": 4.3, "HSE06, relaxed": 5.0}, "range_in_decades": 0.7, "H's_rate_over_D's": 3.3}, "400 °C": {"prefactor_THz": 53.0, "log10_of_the_rate_per_second": {"r²SCAN": 6.7, "HSE06": 6.7, "DD-PBE0": 6.6, "HISS": 6.2, "HSE06, relaxed": 6.7}, "range_in_decades": 0.5, "H's_rate_over_D's": 2.5}}}, {"hop": "the proton moves to another O", "saddles_on_the_way": 2, "at_the_highest": "H turns on its O", "H_moves_Å": [3.7], "film's_change": {"furthest_move": "O by 0.35 Å"}, "saddle": {"its_unstable_mode_moves_most": "H", "hydrogen": [{"nearest_O_Å": 0.967, "next_O_Å": 2.0, "between_those_O_Å": 2.67, "nearest_O's_metals": "In at 2.11 Å (5 O), In at 2.12 Å (6 O)", "Bader_charge_e": 0.56}], "atoms_within_3.5_Å_of_the_moving_H_xyz": "H 0.00 0.00 0.00; O -0.01 -0.97 -0.01; O -0.49 1.15 -1.57; In -0.70 -0.96 -2.01; O -1.42 1.78 0.81; In 0.54 2.02 1.37; In -0.60 -1.60 1.91; O 0.25 0.27 2.68; Ti -1.50 2.40 -0.98; O 1.97 2.39 -0.15; O 3.06 -0.20 1.34; O -2.41 -0.73 2.39", "imaginary_wavenumber_cm⁻¹": 150}, "end": {"hydrogen_is": "a hydroxyl", "hydrogen": [{"nearest_O_Å": 0.996, "next_O_Å": 1.67, "between_those_O_Å": 2.58, "nearest_O's_metals": "Ti at 1.89 Å (5 O), In at 2.22 Å (6 O)", "Bader_charge_e": 0.63}]}, "end_over_the_start_eV": {"r²SCAN": -0.22, "HSE06": -0.23, "DD-PBE0": -0.23, "HISS": -0.25, "HSE06, relaxed": -0.22}, "barrier_eV": {"r²SCAN": 1.02, "HSE06": 1.08, "DD-PBE0": 1.08, "HISS": 1.17, "HSE06, relaxed": 1.1}, "barrier's_range_across_methods": {"eV": 0.15, "percent_of_their_mean": 14}, "zero-point_change_eV": -0.03, "rates": {"100 °C": {"prefactor_THz": 7.9, "log10_of_the_rate_per_second": {"r²SCAN": -0.9, "HSE06": -1.7, "DD-PBE0": -1.7, "HISS": -2.9, "HSE06, relaxed": -2.0}, "range_in_decades": 2.0, "H's_rate_over_D's": 1.1}, "250 °C": {"prefactor_THz": 8.1, "log10_of_the_rate_per_second": {"r²SCAN": 3.1, "HSE06": 2.5, "DD-PBE0": 2.5, "HISS": 1.6, "HSE06, relaxed": 2.3}, "range_in_decades": 1.5, "H's_rate_over_D's": 1.1}, "400 °C": {"prefactor_THz": 8.6, "log10_of_the_rate_per_second": {"r²SCAN": 5.3, "HSE06": 4.8, "DD-PBE0": 4.9, "HISS": 4.2, "HSE06, relaxed": 4.7}, "range_in_decades": 1.1, "H's_rate_over_D's": 1.1}}}], "notes": ["It also shifts to and from a neighbouring place, over less than 0.2 eV and with too low a barrier back to count as a hop."]}, {"charge": "−1", "start": {"hydrogen_is": "H on metal", "hydrogen": [{"nearest_O_Å": 2.267, "its_metals": "In at 1.71 Å (5 O)", "Bader_charge_e": -0.35}]}, "search": "22 relaxations at neighbouring places, 15 NEBs and 18 saddles", "ionising": "It can give electrons to the conduction band, as it becomes a hydroxyl. In r²SCAN the lowest such way found has its top 0.27 eV over the start. That is only an upper bound, and has no rate, since the band lies well over its true edge at this k-point.", "hops": [{"hop": "H moves among the metals", "saddles_on_the_way": 2, "H_moves_Å": [2.51], "film's_change": {"furthest_move": "O by 2.13 Å", "move_over_0.5_Å": "2 O and 1 Ti", "bonds_broken": "2 In–O", "bonds_made": "2 In–O and 1 Ti–O"}, "saddle": {"its_unstable_mode_moves_most": "H", "hydrogen": [{"nearest_O_Å": 2.321, "its_metals": "In at 1.72 Å (5 O), In at 2.42 Å (5 O)", "Bader_charge_e": -0.34}], "atoms_within_3.5_Å_of_the_moving_H_xyz": "H 0.00 0.00 0.00; In 1.14 0.83 0.98; O -0.84 -0.86 -1.98; In -1.11 -2.11 -0.38; O -1.34 1.99 -0.73; O -0.07 -0.34 2.60; O 2.56 0.04 -0.67; O -2.64 -1.10 0.72; O 0.17 -2.83 1.00; In -1.26 1.12 -2.66; In -3.03 0.88 -0.11; O 2.14 2.55 -0.21; O 0.27 2.70 2.19"}, "end": {"hydrogen_is": "H on metal", "hydrogen": [{"nearest_O_Å": 2.434, "its_metals": "In at 1.80 Å (5 O), Ti at 2.19 Å (5 O)", "Bader_charge_e": -0.45}]}, "end_over_the_start_eV": {"r²SCAN": -0.1, "HSE06": 0.03, "DD-PBE0": 0.02, "HISS": 0.1, "HSE06, relaxed": 0.01}, "barrier_eV": {"r²SCAN": 0.26, "HSE06": 0.35, "DD-PBE0": 0.34, "HISS": 0.45, "HSE06, relaxed": 0.3}, "barrier's_range_across_methods": {"eV": 0.19, "percent_of_their_mean": 55}, "notes": ["It has no rates, as the start or the saddle has another imaginary mode, or the saddle none."]}, {"hop": "H moves among the metals", "saddles_on_the_way": 1, "H_moves_Å": [3.43], "film's_change": {"furthest_move": "O by 1.17 Å", "move_over_0.5_Å": "1 O", "bonds_made": "1 In–O and 1 Ti–O"}, "saddle": {"its_unstable_mode_moves_most": "H", "hydrogen": [{"nearest_O_Å": 2.381, "its_metals": "In at 1.97 Å (5 O), In at 2.15 Å (4 O)", "Bader_charge_e": -0.42}], "atoms_within_3.5_Å_of_the_moving_H_xyz": "H 0.00 0.00 0.00; In 0.17 0.10 1.96; In 1.08 1.47 -1.14; O 1.27 1.78 0.94; O 1.66 -1.33 1.40; O -2.29 1.05 0.44; O -1.84 -1.68 -0.86; In -2.26 0.33 -1.56; O -0.59 1.42 -2.35", "imaginary_wavenumber_cm⁻¹": 212}, "end": {"hydrogen_is": "H on metal", "hydrogen": [{"nearest_O_Å": 2.56, "its_metals": "In at 1.76 Å (4 O)", "Bader_charge_e": -0.39}]}, "end_over_the_start_eV": {"r²SCAN": -0.31, "HSE06": -0.2, "DD-PBE0": -0.21, "HISS": -0.14, "HSE06, relaxed": -0.21}, "barrier_eV": {"r²SCAN": 0.4, "HSE06": 0.47, "DD-PBE0": 0.47, "HISS": 0.57, "HSE06, relaxed": 0.49}, "barrier's_range_across_methods": {"eV": 0.17, "percent_of_their_mean": 36}, "zero-point_change_eV": -0.06, "rates": {"100 °C": {"prefactor_THz": 9.8, "log10_of_the_rate_per_second": {"r²SCAN": 7.6, "HSE06": 6.6, "DD-PBE0": 6.6, "HISS": 5.3, "HSE06, relaxed": 6.4}, "range_in_decades": 2.3, "H's_rate_over_D's": 1.5}, "250 °C": {"prefactor_THz": 6.6, "log10_of_the_rate_per_second": {"r²SCAN": 9.0, "HSE06": 8.3, "DD-PBE0": 8.3, "HISS": 7.4, "HSE06, relaxed": 8.1}, "range_in_decades": 1.7, "H's_rate_over_D's": 1.3}, "400 °C": {"prefactor_THz": 5.5, "log10_of_the_rate_per_second": {"r²SCAN": 9.8, "HSE06": 9.2, "DD-PBE0": 9.2, "HISS": 8.5, "HSE06, relaxed": 9.1}, "range_in_decades": 1.3, "H's_rate_over_D's": 1.3}}}]}], "note_on_the_runs": "A run of rough relaxations has up to four, with the time of all and the steps of the longest.", "run_times": ["rough r²SCAN relaxations of a search, in our DFT code, 14 runs (156 atoms): 184 to 1,864 s each on 4 vCPUs (AMD EPYC, AMD EPYC 9755, Intel Xeon).", "rough r²SCAN bands, with their saddles and descents, in our DFT code, 54 runs (156 atoms): 183 to 4,852 s each on 4 vCPUs (AMD EPYC, Intel Xeon).", "r²SCAN saddle search and single point, in our DFT code, 6 runs (156 atoms): 281 to 379 s each on 8 vCPUs (AMD EPYC, Intel Xeon).", "single points in HSE06, DD-PBE0, HISS, with the search for lower states, in our DFT code, 10 runs (156 atoms): 40 to 77 s each on one H100.", "HSE06 saddle search and single point, in our DFT code, 5 runs (156 atoms): 29 to 53 s each on one H100.", "r²SCAN relaxation and single point, in our DFT code, 5 runs (156 atoms): 246 to 332 s each on 8 vCPUs (AMD EPYC, Intel Xeon).", "HSE06 relaxation and single point, in our DFT code, 5 runs (156 atoms): 22 to 37 s each on one H100.", "the whole cell's rough r²SCAN force constants, by finite differences, in our DFT code, 8 runs (156 atoms): 146 to 200 s each on one H100.", "single points in r²SCAN, HSE06, DD-PBE0, HISS, with the search for lower states, in our DFT code, 2 runs (156 atoms): 51 to 56 s each on one H100."]}